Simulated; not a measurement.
{"formula": "GaSb", "space_group": "F-43m", "property": "sound speeds, the Debye temperature, and rough estimates of the thermal conductivity", "method": {"name": "Christoffel's equation for sound, starting from the crystal as relaxed in r²SCAN", "program": "VASP 6.6.1", "run_in": "r²SCAN", "by_quantity": ["Debye temperature, longitudinal speed of sound, transverse speed of sound: r²SCAN, from the elastic constants"], "in_general": "The elastic constants, from strained cells in the ground state's own method, give the speeds and the Debye temperature. Cahill's model gives the conductivity of a glass, and Slack's formula a rough one for the crystal, with no scattering calculated and the anharmonicity guessed from Poisson's ratio. In our test on 51 measured crystals, with r²SCAN's elastic constants, Slack's was typically off by a factor of 2.6, either way. The ground state's own program gives the stresses. Our own scripts fit the elastic constants to them, and apply the published formulas."}, "structure": {"cell": {"a": 6.133}, "sites": [["Ga", "4a", 0, 0, 0], ["Sb", "4c", 0.25, 0.25, 0.25]], "relaxed_in": "r²SCAN", "starting_structure": "a calculated one from the Materials Project"}, "values": {"longitudinal_sound_speed_of_a_polycrystal_in_km/s": 4.24, "shear_sound_speed_of_a_polycrystal_in_km/s": 2.51, "Debye_mean_of_the_sound_speeds_in_km/s": 2.76, "highest_sound_speed_in_any_direction_in_km/s": 4.49, "lowest_sound_speed_in_any_direction_in_km/s": 2.11, "acoustic_impedance_of_a_polycrystal_in_MRayl": 23.4, "Debye_temperature_from_the_elastic_constants_in_K": 268, "least_lattice_thermal_conductivity_at_300_K_by_Cahill's_model_in_W/(m_K)": 0.52, "lattice_thermal_conductivity_at_300_K_by_Slack's_formula_in_W/(m_K)": 19.0}, "notes_on_the_results": {"notes": ["Sound, from the elastic constants by VASP's r²SCAN: in a polycrystal 4.24 km/s lengthwise and 2.51 in shear, from a bulk modulus of 53.2 GPa, a shear modulus of 34.6 GPa and a density of 5.51 g/cm³. Its acoustic impedance is 23.4 MRayl.", "The three waves' speeds in km/s are 3.95, 2.81 and 2.81 along a. Over all directions they range from 2.11 to 4.49.", "Debye temperature: 268 K, from a mean speed of 2.76 km/s, which is over the single crystal's directions and weights the slowest waves most.", "Cahill's model gives 0.52 W/(m K) at 300 K for the conductivity that its lattice would have as a glass, which is roughly the least that it could have.", "Slack's formula gives 19 W/(m K) at 300 K, for 2 atoms in the primitive cell and a Grüneisen parameter of 1.42, which is only guessed from Poisson's ratio, 0.23. No scattering of phonons was calculated."]}, "run_times": {"this_calculation": ["The learned potential PET-OMat, finite-difference Hessian to precondition DFT's relaxation, 2 runs (2 atoms): 7 s each on 4 vCPUs (AMD EPYC).", "VASP, r²SCAN relaxation in a fixed cell for the elastic constants, 2 runs (2 atoms, 19×19×19 k-mesh, 2 steps): 6.6 to 9.3 min each on 16 vCPUs (AMD EPYC).", "Together these used 4.3 vCPU-hours."]}}